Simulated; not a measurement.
{"material": "amorphous Ge₃₈S₃₃Se₂₉", "family": "selector and phase-change alloys", "design": {"base": "Ge", "second": "Se", "second_percent": 29, "third": "S", "third_percent": 33, "fourth": null, "fourth_percent": 0}, "nominal_atomic_percent": {"Ge": 38.0, "S": 33.0, "Se": 29.0}, "method": "One cell of this glass, which learned potentials quenched from the melt and DFT then relaxed. One cell's values scatter about the glass's. The melts were cooled under a load, which was chosen to bring six trial glasses near their measured densities. So fast a quench leaves more disorder than a real glass has, and the composition may really crystallise or unmix. VASP then calculated the cells in r²SCAN+rVV10 at one k-point, without spin. A cell counts as relaxed if no force is over 0.15 eV/Å. A learned potential proposes how the ions follow a strain or a field, and directions in which it slides are pinned. That can leave one cell's modulus a fifth too high. The moduli are Voigt's averages, an upper bound. Neighbours are counted within 0.4 Å of the sum of their covalent radii but not across four-membered rings, and their means are over the atoms. The mean bond length averages each kind of bond's median. The formation energy is from the elements' crystals and molecules, whose runs had their own cutoff and k-meshes, with no correction. The electrons' responses are plain r²SCAN's. The spectrum is of independent electrons on a finer mesh, with the empty bands raised by HSE06's shift. Tauc's line is fitted where α is 100,000 to 400,000 per cm. The index is at 1550 nm, from that spectrum alone. The index leaves out the defects' absorption, below the Tauc gap or under 0.25 eV in r²SCAN. A nearly gapless cell's index can be a fifth from the others'.", "check_against_measurements": {"summary": "Against measurements on chalcogenide films and glasses, this method's mean error, and its root-mean-square error in a change, were: density 3% low and 4% (32 cases, and 1 with no value); Young's modulus 14% low and 20% (32 cases); index 7% high and 11% (18 cases); dielectric constant κ 4% high and 24% (8 cases, and 2 with no value); Tauc gap 22% low and 29% (27 cases). Over amorphous materials of all sorts, they were 1% high and 2% for 50 bond lengths, and 1% high and 13% for 53 coordination numbers. Between like materials the Tauc gap did no better than predicting no change. There were too few cases to judge dielectric constant κ. No formation energy or thermal conductivity was compared.", "properties": {"density": {"bar": "met", "least_change_taken_as_resolved": "10%"}, "Young's modulus": {"bar": "missed, with an error in a change of 20%, against a bar of 13% and 44% for predicting no change", "least_change_taken_as_resolved": "22%"}, "refractive index": {"bar": "missed, with an error in a change of 11%, against a bar of 3.5% and 22% for predicting no change", "least_change_taken_as_resolved": "13%"}, "mean bond length": {"bar": "missed, with an error in a change of 2.7% among films, against a bar of 2% and 22% for predicting no change", "least_change_taken_as_resolved": "4%"}, "mean coordination number": {"bar": "missed, with an error in a change of 13% (15% among films), against a bar of 10% and 69% for predicting no change", "least_change_taken_as_resolved": "17%"}}, "failed": {"Tauc gap, between like materials": "an error in a change of 29%, against a bar of 9% and 24% for predicting no change"}}, "atoms_in_the_cell": {"Ge": 38, "S": 33, "Se": 29}, "density_g_per_cm3": 3.763, "youngs_modulus_gpa": 21.539, "mean_coordination": 2.7, "mean_bond_length_angstrom": 2.322, "formation_energy_ev_per_atom": -0.225, "bulk_modulus_gpa": 15.548, "shear_modulus_gpa": 8.486, "failures": [], "structure_from_the_learned_potential": {"cubic_cell_side_angstrom": 13.829, "positions_angstrom": {"Ge": [[8.262, 2.549, 0.872], [6.203, 9.741, 4.54], [8.452, 3.047, 9.718], [0.169, 7.732, 7.751], [8.019, 13.111, 0.992], [9.651, 9.949, 6.116], [5.036, 6.883, 12.962], [3.254, 1.286, 5.083], [10.214, 4.097, 7.32], [8.835, 10.159, 9.219], [3.436, 11.502, 2.786], [4.499, 13.22, 10.772], [1.848, 3.988, 2.092], [6.266, 6.455, 2.072], [13.465, 12.246, 6.812], [1.32, 6.259, 13.051], [0.238, 7.356, 2.5], [4.504, 0.89, 1.338], [10.808, 1.13, 6.348], [0.456, 10.51, 1.198], [6.97, 4.302, 6.876], [9.33, 8.673, 2.603], [7.209, 4.728, 12.334], [4.196, 1.757, 8.583], [9.476, 1.726, 3.587], [3.408, 4.354, 6.478], [12.279, 10.652, 9.155], [6.219, 10.836, 6.739], [3.055, 12.456, 7.631], [11.706, 8.487, 13.804], [1.1, 0.141, 1.698], [12.094, 2.446, 10.648], [11.197, 5.813, 3.349], [7.137, 12.041, 11.615], [13.224, 3.235, 13.649], [5.31, 7.297, 6.71], [8.349, 8.536, 13.204], [13.198, 4.832, 9.046]], "S": [[6.721, 7.628, 4.963], [2.712, 0.31, 0.137], [6.627, 13.513, 10.032], [3.272, 6.814, 11.746], [1.69, 3.893, 13.492], [11.188, 2.668, 4.537], [5.416, 8.264, 0.79], [5.602, 4.844, 0.096], [3.322, 3.869, 8.621], [5.333, 3.653, 5.497], [11.978, 10.423, 6.895], [6.208, 5.941, 8.204], [2.662, 10.666, 0.867], [8.727, 5.066, 5.795], [13.634, 9.408, 13.182], [7.183, 9.993, 10.688], [10.552, 7.952, 4.259], [1.156, 6.088, 9.134], [13.219, 2.608, 8.708], [4.014, 9.7, 3.978], [13.782, 9.5, 3.107], [7.831, 3.168, 2.939], [10.543, 9.957, 1.201], [9.336, 4.996, 9.361], [8.934, 12.403, 12.813], [6.54, 3.227, 10.895], [7.577, 2.338, 7.788], [8.607, 6.926, 1.385], [10.44, 11.276, 10.24], [8.219, 11.618, 7.549], [2.221, 0.665, 7.42], [12.317, 6.655, 1.171], [3.375, 11.626, 9.667]], "Se": [[2.287, 7.017, 1.452], [13.405, 12.748, 9.12], [1.762, 12.932, 3.786], [5.336, 12.882, 2.652], [9.268, 4.163, 13.302], [1.722, 3.247, 5.267], [5.113, 12.869, 6.498], [5.007, 9.267, 8.016], [9.368, 8.296, 7.969], [13.205, 1.175, 12.258], [9.942, 1.383, 10.502], [3.323, 1.374, 10.892], [10.41, 7.735, 12.04], [10.05, 0.994, 1.265], [12.846, 13.806, 5.255], [13.191, 12.58, 0.921], [13.823, 2.113, 2.224], [12.047, 5.861, 7.271], [13.528, 5.994, 4.29], [4.088, 2.754, 2.608], [7.734, 10.435, 2.885], [3.166, 6.659, 5.943], [8.891, 0.005, 4.966], [1.631, 10.934, 6.481], [6.52, 1.174, 13.676], [7.04, 6.951, 11.516], [5.075, 11.988, 12.762], [12.284, 4.734, 11.284], [13.349, 8.744, 9.9]]}}, "structure_relaxed_by_dft": {"cubic_cell_side_angstrom": 13.917, "positions_angstrom": {"Ge": [[8.322, 2.526, 0.892], [6.233, 9.784, 4.589], [8.499, 3.153, 9.832], [0.122, 7.741, 7.812], [8.038, 13.174, 0.895], [9.752, 9.935, 6.115], [5.097, 6.967, 13.061], [3.247, 1.203, 5.229], [10.253, 4.128, 7.395], [8.888, 10.188, 9.214], [3.495, 11.637, 2.835], [4.531, 13.263, 10.792], [1.912, 4.058, 2.052], [6.257, 6.55, 2.115], [13.548, 12.264, 6.824], [1.386, 6.335, 13.082], [0.236, 7.402, 2.478], [4.574, 0.921, 1.349], [10.875, 1.044, 6.41], [0.473, 10.613, 1.268], [7.01, 4.343, 6.937], [9.356, 8.731, 2.662], [7.322, 4.805, 12.532], [4.288, 1.729, 8.598], [9.494, 1.709, 3.647], [3.473, 4.329, 6.531], [12.343, 10.672, 9.181], [6.24, 10.867, 6.777], [3.055, 12.502, 7.638], [11.761, 8.624, 0.015], [1.189, 0.19, 1.72], [12.14, 2.507, 10.762], [11.256, 5.836, 3.301], [7.18, 12.084, 11.616], [13.384, 3.324, 13.74], [5.341, 7.314, 6.757], [8.405, 8.672, 13.325], [13.249, 4.86, 9.103]], "S": [[6.76, 7.66, 5.006], [2.792, 0.325, 0.13], [6.647, 13.534, 10.007], [3.367, 6.874, 11.8], [1.796, 3.954, 13.544], [11.22, 2.638, 4.602], [5.39, 8.354, 0.804], [5.646, 4.92, 0.145], [3.428, 3.849, 8.688], [5.412, 3.713, 5.507], [12.092, 10.413, 6.919], [6.271, 5.995, 8.268], [2.683, 10.777, 0.928], [8.751, 5.081, 5.822], [13.702, 9.543, 13.319], [7.246, 10.018, 10.709], [10.604, 7.966, 4.299], [1.162, 6.066, 9.123], [13.245, 2.625, 8.802], [4.06, 9.782, 3.97], [13.858, 9.541, 3.155], [7.855, 3.15, 2.956], [10.575, 10.052, 1.272], [9.377, 5.097, 9.438], [8.981, 12.483, 12.812], [6.603, 3.365, 11.048], [7.557, 2.399, 7.938], [8.628, 7.003, 1.422], [10.481, 11.357, 10.2], [8.26, 11.64, 7.548], [2.181, 0.612, 7.426], [12.388, 6.748, 1.147], [3.364, 11.681, 9.689]], "Se": [[2.289, 7.163, 1.406], [13.488, 12.773, 9.137], [1.805, 13.058, 3.835], [5.422, 12.988, 2.661], [9.377, 4.179, 13.477], [1.754, 3.218, 5.352], [5.121, 12.903, 6.508], [4.968, 9.305, 8.01], [9.45, 8.308, 7.991], [13.278, 1.251, 12.379], [9.965, 1.472, 10.64], [3.407, 1.358, 10.919], [10.461, 7.86, 12.171], [10.091, 0.976, 1.313], [12.882, 13.819, 5.274], [13.344, 12.709, 0.98], [0.056, 2.181, 2.181], [12.111, 5.862, 7.279], [13.608, 5.948, 4.215], [4.069, 2.768, 2.619], [7.769, 10.511, 2.942], [3.181, 6.65, 6.05], [8.863, 0.016, 5.042], [1.638, 10.968, 6.493], [6.562, 1.215, 13.722], [7.164, 7.013, 11.672], [5.125, 12.036, 12.785], [12.321, 4.82, 11.345], [13.379, 8.758, 9.974]]}}, "run_times": ["melt and quench on a learned NEP in LAMMPS, and an anneal on PET-MAD-S 1.6, 6 runs (100 atoms): 954 to 1,520 s each on 4 vCPUs (AMD EPYC).", "r²SCAN+rVV10 relaxation in VASP, 6 runs (100 atoms): 445 to 4,127 s each on 16 vCPUs (AMD EPYC, Intel Xeon).", "r²SCAN response to a field in VASP, 4 runs (100 atoms): 1,150 to 3,476 s each on 16 vCPUs (AMD EPYC, Intel Xeon).", "r²SCAN+rVV10 force constants in VASP, 4 runs (100 atoms): 576 to 893 s each on 16 vCPUs (AMD EPYC).", "r²SCAN+rVV10 elastic constants in VASP, 6 runs (100 atoms): 685 to 1,287 s each on 16 vCPUs (AMD EPYC, Intel Xeon).", "HSE06 levels in VASP, 4 runs (100 atoms): 119 to 398 s each on 16 vCPUs (AMD EPYC).", "r²SCAN optical spectrum in VASP, 4 runs (100 atoms): 612 to 1,298 s each on 16 vCPUs (AMD EPYC, Intel Xeon)."]}